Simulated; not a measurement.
{"formula": "Au2P2Se6", "space_group": "C2/m", "property": "Bader charges", "method": {"name": "r²SCAN+rVV10, with Bader's analysis of the density", "program": "our DFT code", "known_error": "In our tests on over 100 crystals, our DFT code's and VASP's mean charges of an element differed by 0.01 e in the median, and by about 0.3 e at most, in perchlorates, where our DFT code's match a calculation with all the electrons."}, "notes": ["Sites are numbered by element in the order of the structure's list, and are given only where an element's atoms differ by 0.05 e or more.", "A Bader charge is not an oxidation state: in a salt it's usually smaller, and in an alloy it also counts how the atoms share the space.", "Our own script averages the atoms' charges, and gives any maximum of the density on a bond between two like atoms of a non-metal or metalloid to those atoms.", "Electrons between the atoms, as in an electride, count as an atom's unless the density has a maximum there.", "The values leave out spin–orbit coupling."], "values": {"mean_charges_e": {"Au": 0.15, "P": 0.41, "Se": -0.19}, "charges_of_unlike_sites_e": {"Se1": -0.15, "Se2": -0.21}, "mean_basin_volumes_Å3": {"Au": 21.8, "P": 15.0, "Se": 29.0}}, "structure": {"cell": {"a": 6.734, "b": 10.801, "c": 7.378, "beta": 112.92}, "sites": [["Au", "4g", 0, 0.1825, 0], ["P", "4i", 0.4624, 0, 0.8353], ["Se", "4i", 0.2286, 0, 0.215], ["Se", "8j", 0.2191, 0.3331, 0.2783]], "relaxed_in": "r²SCAN+rVV10", "starting_structure": "a calculated one from the Open Quantum Materials Database"}, "ground_state": {"method": "r²SCAN+rVV10", "program": "our DFT code", "energy_above_hull_meV_per_atom": 25, "magnetic_order": "none"}, "run_times": {"this_property": ["Our DFT code, r²SCAN+rVV10 single point with Bader charges (10 atoms, 448 k-points): 22 s on 16 vCPUs (AMD EPYC)."]}}